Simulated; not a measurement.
{"formula": "V2Ni9Sb", "space_group": "P4/mmm", "property": "magnetic ground state among collinear orders", "method": {"name": "r²SCAN", "program": "dft", "known_error": "On metals of V to Ni other than oxides and halides in our tests, it told rightly whether a magnet has a net moment or is an antiferromagnet in 82 of 96, made strong magnets' net moments 14% too large on average, and gave moments to 13 of 22 that have no magnetic order. Its competing phases and elements may have used any of our builds. Put on one zero, their energies agreed within 0.13 meV per atom in nine of ten, but about one magnetic run in fifty ended in another state."}, "notes": ["The moments are spins alone, and a site's is that within a sphere whose radius is about 0.4 of its atom's shortest bond.", "The values with spin–orbit coupling rest on a further run, with no atom moved and the spins started along c. All the others leave it out.", "Plain r²SCAN's moments in the antiferromagnetic metals that we tested were about right where the measured ones are large, but 1 to 2 μB too high where those are about 2 μB or less. Plain r²SCAN also gives moments, small or large, to many metals that have no magnetic order."], "caution": "Some of these results are doubtful; see the notes after them.", "structure": {"cell": {"a": 3.583, "c": 10.747}, "sites": [["V", "2g", 0, 0, 0.3364], ["Ni", "1c", 0.5, 0.5, 0], ["Ni", "2e", 0, 0.5, 0.5], ["Ni", "2h", 0.5, 0.5, 0.3411], ["Ni", "4i", 0, 0.5, 0.1824], ["Sb", "1a", 0, 0, 0]], "relaxed_in": "r²SCAN", "starting_structure": "a calculated one from the Alexandria database"}, "values": {"magnetic_order": "antiferromagnetic", "kind_of_order_is_decided_in_this_method": true, "net_moment_μB_per_formula_unit": 0.0, "site_moments_μB": {"V": [0.58, -0.58]}, "with_spin_orbit": {"sizes_of_spin_moments_μB": {"V": 0.6}}, "without_it_on_the_same_k_points": {"sizes_of_spin_moments_μB": {"V": 0.61}}, "list_of_orders": [{"order": "the ground state's order (spins opposed in all of the V–V pairs at 3.52 Å, all at 3.58 Å and all at 7.23 Å)", "energy_meV_per_magnetic_atom": -3.9}, {"order": "spins opposed in all of the V–V pairs at 3.52 Å, all at 3.58 Å and none at 7.23 Å", "energy_meV_per_magnetic_atom": -2.3}, {"order": "spins opposed in all of the V–V pairs at 3.52 Å, none at 3.58 Å and none at 7.23 Å (0.5 μB on V and 0.2 μB on Ni)", "energy_meV_per_magnetic_atom": -0.8}, {"order": "parallel spins (0.2 μB on Ni)", "energy_meV_per_magnetic_atom": 0}]}, "ground_state": {"method": "r²SCAN", "program": "dft", "energy_above_hull_meV_per_atom": 49}, "notes_on_the_results": {"notes": ["By their coarse meshes of k-points, the list's energies can be several meV off.", "Spins are opposed in all of the V–V pairs at 3.52 Å and in all at 3.58 Å. DFT often gives a metal weak moments that the real one lacks, so this one's may not be real.", "This is the lowest state found from 14 collinear starts. The list's distances and energies, per V, are from rougher runs with fewer k-points, on the structure relaxed from parallel spins. With the full k-points, and relaxed only where that promised a gain, this state lies 5.4 meV per V below parallel spins. Relaxing this order promised next to no gain, so its structure is the one to which the parallel start relaxed. The list leaves out further states, from +3.2 up."]}}